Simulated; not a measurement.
{"material": "amorphous W₅₈Ni₂₈Si₁₄", "nominal_atomic_percent": {"Ni": 28.0, "Si": 14.0, "W": 58.0}, "how_its_cells_were_made": "The learned potential PET-MAD-S 1.6 cooled 6 melts of about 100 atoms (starting temperature 2800 to 3100 K) at 31 to 34 K/ps, with its pressure corrected to DFT's, to 45% of their starting temperature, and then to 300 K in a few ps. VASP, in r²SCAN at one k-point, without spin, then relaxed each glass's atoms and volume at 0 K. So fast a quench leaves more disorder than a real glass has, and the composition may really crystallise or unmix.", "cell": "Number 3 of 6. One cell's values scatter about the glass's.", "atoms_in_the_cell": {"Ni": 28, "Si": 14, "W": 58}, "structure": {"method": "A learned potential's quench, relaxed in r²SCAN by VASP.", "cubic_cell_side_angstrom": 11.209, "positions_angstrom": {"Ni": [[7.96, 3.45, 3.81], [0.97, 3.28, 5.31], [4.75, 4.64, 8.43], [7.78, 10.6, 2.78], [8.8, 4.97, 10.0], [2.5, 1.44, 6.42], [5.63, 3.0, 2.07], [10.03, 0.63, 2.11], [9.86, 5.28, 3.98], [5.52, 4.44, 4.0], [5.08, 0.92, 6.85], [10.34, 10.1, 5.6], [3.01, 5.98, 7.12], [0.38, 8.99, 0.7], [1.56, 9.42, 4.55], [3.74, 8.96, 3.11], [1.55, 8.05, 6.71], [6.29, 5.55, 10.05], [0.33, 3.63, 7.79], [3.64, 2.38, 8.42], [2.27, 2.4, 10.55], [3.2, 4.61, 4.94], [5.83, 10.72, 9.72], [2.24, 4.24, 0.88], [3.7, 8.6, 9.31], [1.8, 3.13, 3.07], [5.79, 1.24, 0.42], [3.23, 6.6, 2.06]], "Si": [[4.09, 1.03, 10.2], [2.48, 3.7, 6.91], [7.23, 4.66, 5.47], [10.07, 5.44, 8.2], [1.39, 8.02, 2.62], [3.72, 4.26, 2.57], [5.1, 6.89, 8.56], [6.8, 10.48, 0.7], [2.45, 8.43, 11.18], [8.57, 4.54, 1.93], [11.12, 4.44, 1.63], [3.73, 8.29, 6.88], [4.91, 6.59, 3.56], [6.15, 2.13, 4.15]], "W": [[0.55, 5.65, 6.17], [1.53, 6.88, 9.05], [10.15, 7.24, 10.33], [9.24, 2.57, 8.69], [6.05, 8.45, 2.12], [9.01, 9.32, 0.95], [7.96, 6.61, 0.49], [8.82, 6.51, 6.11], [8.26, 9.35, 9.62], [0.78, 1.92, 1.18], [7.79, 1.7, 1.99], [5.06, 3.35, 6.37], [8.39, 8.66, 4.1], [10.6, 9.74, 3.05], [9.64, 3.84, 6.04], [2.43, 4.53, 9.35], [1.97, 11.01, 10.92], [10.4, 2.76, 3.44], [4.33, 10.06, 0.59], [1.03, 1.31, 8.79], [10.78, 1.49, 6.45], [6.05, 8.15, 10.66], [6.55, 10.99, 5.18], [1.21, 5.56, 3.48], [10.13, 7.04, 2.1], [7.14, 3.45, 11.1], [9.64, 2.73, 0.41], [5.78, 8.56, 4.92], [2.8, 7.19, 4.76], [0.07, 4.19, 10.25], [7.52, 2.22, 6.28], [5.38, 6.18, 6.1], [3.42, 1.6, 1.52], [10.47, 8.01, 7.69], [0.89, 9.43, 9.16], [0.94, 0.81, 4.2], [5.73, 5.57, 1.38], [1.21, 10.54, 6.76], [3.4, 10.86, 8.16], [10.54, 0.01, 10.88], [3.63, 1.89, 4.2], [3.86, 6.32, 10.83], [7.77, 7.05, 8.59], [6.16, 2.2, 8.97], [7.49, 0.18, 7.76], [4.55, 3.56, 10.85], [5.2, 0.04, 2.93], [10.01, 10.85, 8.26], [8.12, 0.8, 10.35], [9.07, 0.76, 4.55], [8.26, 9.05, 6.69], [10.98, 7.65, 4.76], [7.48, 6.34, 3.53], [7.4, 4.47, 7.94], [2.07, 10.65, 2.34], [1.05, 6.38, 0.48], [5.81, 9.29, 7.64], [3.73, 10.48, 5.3]]}}, "density": {"method": "The volume that VASP's r²SCAN gave after the learned potential's quench.", "known_error": "Against 31 measured amorphous metals it was 3% high on average, and its root-mean-square error in a change was 9%.", "g_per_cm3": 15.0}, "resistivity": {"method": "Calculated by the Kubo–Greenwood formula, in r²SCAN without spin, by our plane-wave PAW DFT code, at 500 eV on a shifted 3×3×3 mesh. The formula's delta function is broadened to a half-width of 0.1 eV at 1/e of its height. The conductivity is averaged over the axes. The structure is VASP's relaxed one, with no thermal motion, so the temperature enters only by the Fermi function. Spin–orbit coupling, localisation beyond the cell, and a real sample's impurities, voids and surfaces are left out.", "known_error": "It narrowly missed our bar on 93 measured amorphous metals with under 40% of Mn, Fe and Co. It was about 10% low on average, and the root-mean-square error of the logarithm was 26% (32% among films), against 53% for one constant. By a split made afterwards, the 71 that are based on transition metals give 21% against 28%, with 83% of clearly different pairs in the right order, where our bar is 85%. All ten that measure over 300 µΩ cm came out at 0.4 to 0.7 of that. Only one of the 93 held nitrogen, and none was a boride or phosphide of an early transition metal.", "at_300_k_microohm_cm": 163.0, "at_other_broadenings_microohm_cm": {"0.05 eV": 176.0, "0.2 eV": 167.0, "0.4 eV": 160.0}, "notes_on_the_results": {"cautions": ["Among the checked alloys that were calculated at 100 to 200 µΩ cm, one constant did as well as this method (22%), so a small difference from another such alloy may not be real."]}}, "density_of_states": {"method": "Our sums over the same levels, in r²SCAN without spin, by our plane-wave PAW DFT code, each broadened by exp(−x²/s²) with s = 0.15 eV, and counting both spins.", "known_error": "It wasn't checked against measurements. A measured Sommerfeld coefficient is larger than the bare one, by the electrons' coupling to vibrations and spins.", "at_the_fermi_level_per_ev_and_atom": 0.63}, "run_times": ["r²SCAN ground state and Kubo–Greenwood sums in our DFT code (100 atoms): 258 s on 16 vCPUs (AMD EPYC)."]}